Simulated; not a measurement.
{"formula": "NiTiO3", "space_group": "R-3", "property": "relaxed structure and ground state", "method": {"name": "LAK", "program": "VASP 6.6.1", "in_general": "The crystal is relaxed with density functional theory in VASP, a plane-wave PAW code, using LAK, a meta-GGA functional, with spin. DFT starts from a learned potential's guess (PET-MAD or PET-OMat) where that lies near the starting structure, and from the starting structure too where the guess goes far. A few collinear magnetic orders are tried wherever a moment survives, and the relaxation keeps the starting symmetry unless such an order lowers it. All this is at 0 K, for perfectly ordered crystals, without zero-point energy, spin–orbit coupling, a Hubbard U or long-range dispersion forces. VASP gives the energies, forces and stresses, and our own optimiser moves the atoms and the cell, with the stress corrected for the finite cutoff."}, "caution": "Some of these results are doubtful; see the notes after them.", "structure": {"cell": {"a": 5.07, "c": 13.917}, "sites": [["Ni", "6c", 0, 0, 0.15], ["Ti", "6c", 0, 0, 0.3571], ["O", "18f", 0.0164, 0.7011, 0.2533]], "relaxed_in": "LAK", "starting_structure": "a measured one from the Crystallography Open Database", "before_relaxation": {"space_group": "R-3", "cell": {"a": 5.032, "c": 13.792}, "sites": [["Ni", "6c", 0, 0, 0.1494], ["Ti", "6c", 0, 0, 0.3555], ["O", "18f", 0.0178, 0.7027, 0.2545]]}}, "values": {"volume_Å3_per_atom": 10.33, "density_g_per_cm3": 4.97, "formation_energy_eV_per_atom": -2.606, "band_gap_eV": 2.7, "least_direct_gap_eV": 2.71, "magnetic_order": "antiferromagnetic", "net_spin_moment_μB_per_formula_unit": 0.0, "largest_atomic_spin_moment_μB": 1.68}, "measured": ["Measured at an unlisted temperature: a = 5.032 Å and c = 13.792 Å (Liferovich and Mitchell, Physics and Chemistry of Minerals, 2005; COD 9007389). The relaxed volume is 2.4% larger. In the measured cell, the relaxed fractional coordinates put every atom within 0.03 Å of its measured place."], "notes_on_the_results": {"notes": ["Relaxed NiTiO₃: space group R-3, 10 atoms in the primitive cell, 10.33 Å³ per atom, 4.97 g/cm³", "Neighbours: Ni has 6 O (3 at 2.06 and 3 at 2.12 Å) [NiO₆ octahedron, angles 79 to 100°]. Ti has 6 O (3 at 1.87 and 3 at 2.12 Å) [TiO₆ octahedron, uneven bonds, angles 79 to 104°]. O has 2 Ti at 1.87 and 2.12 Å and 2 Ni at 2.06 and 2.12 Å. The shortest Ni–Ti distance is 2.88 Å, Ni–Ni 2.96 Å and Ti–Ti 3.00 Å.", "Formation energy: −2.606 eV per atom, from ferromagnetic fcc Ni (space group Fm-3m), ω-Ti (space group P6/mmm, ferrimagnetic in LAK, unlike the real metal; LAK puts this form 16 meV per atom lower than hcp Ti) and O₂ molecules.", "Magnetism: antiferromagnetic, with no net moment. Spins are opposed in all of the Ni–Ni pairs at 2.96 Å and in all at 4.18 Å. The spins form alternating (012) layers, 1.5 to 2.2 Å apart. The moments within atomic spheres, whose radii are about 0.4 of each atom's shortest bond and so grow with it, are Ni ±1.68 μB.", "This is the lowest state found from nine collinear starts. On the structure relaxed from parallel spins, rougher runs with fewer k-points give the states these energies in meV per Ni, by the share of Ni–Ni pairs that are opposed: none at 2.97 Å and all at 4.16 Å, −2.8; 1/3 at 2.97 Å and none at 4.16 Å, −1.4; 2/3 at 2.97 Å and all at 4.16 Å, −0.9; this order (all at 2.97 Å and all at 4.16 Å), −0.7; parallel, 0. With each relaxed and with the full k-points, this state lies 0.7 meV per Ni below parallel spins. The order that is lowest in the list has no final run to set against this one, so the pattern of the opposed spins is in doubt. The list leaves out further states, from −0.5 up.", "Band gap (LAK): 2.70 eV, indirect, from a point near k = (0.13, 0.37, 0.57) to the zone-boundary point k = (0, 0.5, 1). At their nearest, the two edges' k-points lie 0.26 Å⁻¹ apart. The least direct gap is 2.71 eV, at the zone-boundary point k = (0, 0.5, 1). Here k is in the reciprocal axes of the conventional cell."], "on_the_method": {"caveats": ["The order that is lowest in the list has no final run to set against this one, so the pattern of the opposed spins is in doubt."]}}, "run_times": {"this_calculation": ["VASP, LAK single point, 7 runs (light settings): from 55 s (10 atoms, 50 k-points) to 5.8 min (20 atoms, 25 k-points, spin-polarised) on 4 vCPUs (AMD EPYC), summing to 20 min.", "VASP, LAK single point, 7 runs (spin-polarised): from 4.1 min (10 atoms, 6×6×6 k-mesh) to 34 min (20 atoms, 108 k-points) on 16 vCPUs (AMD EPYC), summing to 66 min.", "The learned potential PET-OMat, finite-difference Hessian to precondition DFT's relaxation, 3 runs: from 8 s to 12 s (both of those: 10 atoms) on 4 vCPUs, summing to 29 s.", "VASP, LAK relaxation, 3 runs (spin-polarised): from 3.6 min (10 atoms, 4×4×4 k-mesh, 3 steps) to 22 min (20 atoms, 24 k-points, 4 steps) on 16 vCPUs, summing to 36 min.", "VASP, LAK single point with band energies (10 atoms, 6×6×6 k-mesh, bands at 113 k-points, spin-polarised): 8.8 min on 16 vCPUs (Intel Xeon).", "Together these used 31 vCPU-hours."]}}